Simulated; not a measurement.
{"formula": "ZrTi2Ru", "space_group": "P4/mmm", "property": "plasma frequency and Fermi velocity", "method": {"name": "r²SCAN", "program": "The DFT code and BoltzTraP2 26.3.1", "known_error": "In our tests on 28 metals, its plasma frequencies missed the measured ones by 13% in the median and were mostly too high, most of all in the magnets Fe and FeSn, at 1.7 and 2.6 times the measured."}, "notes": ["BoltzTraP2 interpolated the bands from 276 irreducible k-points. The sums over the Fermi surface are at 300 K, without spin–orbit coupling. The plasma frequency is Drude's, unscreened. All electrons are taken to have one mean free path λ, which isn't calculated. Correlations that make electrons heavier are left out."], "values": {"plasma_frequency_eV": 4.44, "rms_fermi_velocity_1e5_m_per_s": 3.89, "resistivity_times_mean_free_path_1e-16_ohm_m2": 10.0, "lowest_plasma_frequency_eV": 3.69, "highest_plasma_frequency_eV": 4.77, "resistivity_times_mean_free_path_along_best_axis_1e-16_ohm_m2": 8.58, "resistivity_times_mean_free_path_along_worst_axis_1e-16_ohm_m2": 14.9}, "structure": {"cell": {"a": 3.104, "c": 7.104}, "sites": [["Zr", "1a", 0, 0, 0], ["Ti", "2h", 0.5, 0.5, 0.2899], ["Ru", "1b", 0, 0, 0.5]], "relaxed_in": "r²SCAN", "starting_structure": "a calculated one from the Alexandria database"}, "ground_state": {"method": "r²SCAN", "program": "dft", "energy_above_hull_meV_per_atom": 63, "magnetic_order": "none"}, "notes_on_the_results": {"notes": ["The plasma frequency is 4.77 eV in the ab plane and 3.69 along c, with a root mean square of 4.44. On their own k-mesh, these sums have 0.85 states per eV and atom at the Fermi level.", "The resistivity times λ is 8.58 × 10⁻¹⁶ Ω m² in the ab plane and 14.9 along c, with a harmonic mean of 10.0."]}, "run_times": {"this_property": ["r²SCAN single point with band energies, 3 runs (4 atoms, 648 k-points): from 7 s (bands at 115 k-points) to 11 s (bands at 320 k-points) on 4 vCPUs, summing to 26 s.", "BoltzTraP2, band interpolation and Boltzmann transport, 2 runs (4 atoms, 5 bands): 3 s (115 irreducible k-points) and 4 s (276 irreducible k-points) on 4 vCPUs (AMD EPYC).", "Together these used 2.2 vCPU-minutes."]}}